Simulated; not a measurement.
{"formula": "CsCuCrF6", "space_group": "Imma", "property": "relaxed structure and formation energy", "method": {"name": "r²SCAN+U (U = 1 eV on Cr)", "program": "dft", "known_error": "On oxides and halides with a U in our tests, it missed measured formation enthalpies by 0.03 eV per atom and volumes by 1% on average. Its competing phases and elements may have used any of our builds. Put on one zero, their energies agreed within 0.13 meV per atom in nine of ten, but about one magnetic run in fifty ended in another state."}, "notes": ["A learned potential took the relaxation's first steps, and DFT finished it. No distortion of lower symmetry was looked for, except any that an order of spins or orbitals brings, so the crystal may be unstable against one.", "The hull is built from a list of measured and predicted phases of these elements, in the same method. Most of those were relaxed by a learned potential and then loosely by DFT, which in a few left the potential's cell as it was.", "The energies of the metals with a U, and of O₂, F₂ and Cl₂, each have a shift that is fitted to measured formation enthalpies.", "In our tests on fluorides of Cr and Co, the method favoured the metal's higher valence by about 0.2 eV per metal atom, which bears on the energy above the hull.", "A label such as F1 counts that element's sites, in the structure's order.", "The formation energy is relative to bcc Cs, fcc Cu, Cr's fitted energy and F₂'s fitted energy.", "Our list of phases has no other structure of this formula, so none was compared.", "The relaxed crystal is itself among the listed phases, one from the Materials Project.", "Its gap is called direct or indirect in the zone of the magnetic cell, which is twice as large as the crystal's primitive cell and folds its bands.", "r²SCAN+U can choose the wrong magnetic order, or give one to a crystal that really has none."], "caution": "Some of these results are doubtful; see the notes after them.", "structure": {"cell": {"a": 7.066, "b": 7.379, "c": 10.552}, "sites": [["Cs", "4e", 0, 0.25, 0.6202], ["Cu", "4c", 0.25, 0.25, 0.25], ["Cr", "4a", 0, 0, 0], ["F", "4e", 0, 0.25, 0.3138], ["F", "4e", 0, 0.25, 0.9433], ["F", "16j", 0.1926, 0.0457, 0.1211]], "relaxed_in": "r²SCAN+U (U = 1 eV on Cr)", "before_relaxation": {"source": "a calculated one from the Materials Project", "space_group": "Imma", "cell": {"a": 7.312, "b": 7.431, "c": 10.635}, "sites": [["Cs", "4e", 0, 0.25, 0.622], ["Cu", "4c", 0.25, 0.25, 0.25], ["Cr", "4a", 0, 0, 0], ["F", "4e", 0, 0.25, 0.3173], ["F", "4e", 0, 0.25, 0.9377], ["F", "16j", 0.1916, 0.0484, 0.1213]]}}, "values": {"formation_energy_eV_per_atom": -2.715, "energy_above_hull_meV_per_atom": 0, "band_gap_eV": 0.97, "gap_is_direct": true, "least_direct_gap_eV": 0.97, "density_g_per_cm3": 4.38, "volume_Å3_per_atom": 15.28, "magnetic_order": "antiferromagnetic", "kind_of_order_is_decided_in_this_method": true, "net_moment_μB_per_formula_unit": 0.0, "dimensions_of_bonding": 3, "is_polar": false, "nearest_neighbours_Å": {"Cu–F": 1.89, "Cr–F": 1.9, "Cs–F": 3.08}, "neighbours": {"Cs": "6 F (4 at 3.08, 1 at 3.23 and 1 at 3.41 Å) [6 more F at 3.60 to 3.67 Å]", "Cu": "6 F (2 at 1.89 and 4 at 2.07 Å) [CuF₆ octahedron, angles 87 to 93°]", "Cr": "6 F (4 at 1.90 and 2 at 1.94 Å) [CrF₆ octahedron]", "F1": "2 Cu at 1.89 Å (138° apart) and 1 Cs at 3.23 Å", "F2": "2 Cr at 1.94 Å (144° apart) and 1 Cs at 3.41 Å", "F3": "1 Cr at 1.90 Å, 1 Cu at 2.07 Å (Cr–F–Cu 135°) and 1 Cs at 3.08 Å"}, "shortest_distances_of_other_pairs_Å": {"Cu–Cu": 3.53, "Cu–Cr": 3.67, "Cr–Cr": 3.69}, "lowest_mixture_of_other_formulas": [{"formula": "CsCrF4", "space_group": "P-62m", "share_of_atoms": 0.667, "formation_energy_eV_per_atom": -3.119, "structure_is_from": "the Materials Project"}, {"formula": "CuF2", "space_group": "P2_1/c", "share_of_atoms": 0.333, "formation_energy_eV_per_atom": -1.847, "structure_is_from": "the Materials Project"}], "energy_above_that_mixture_meV_per_atom": -20}, "notes_on_the_results": {"notes": ["In a separate calculation of its elastic constants at 0 K, a strain lowered the structure's energy, so it came out mechanically unstable. These values are for it undistorted.", "Through its 6 F, Cu shares corners with 2 Cu (Cu–F–Cu 138°) and 4 Cr. Through its 6 F, Cr shares corners with 4 Cu and 2 Cr (Cr–F–Cr 144°). That count leaves out Cs.", "In its magnetic order, a distortion strains the crystal by up to 0.2% and shifts atoms by up to 0.02 Å, which is averaged out in the structure that is given.", "Occupations of the d shells' natural orbitals, out of 1 for each spin, with U = 1 eV on Cr: Cr, majority 0.97 × 3, 0.26, 0.22 and minority 0.21, 0.18, 0.10, 0.09, 0.08.", "The crystal has moments on Cu, which has no U, and in our tests on such compounds the gap in r²SCAN+U was typically a third of HSE06's."]}, "run_times": {"relaxation_and_ground_state": ["r²SCAN+U single point, 5 runs (18 atoms): from 13 s (4×4×4 k-mesh, light settings) to 26 s (4×4×4 k-mesh, spin-polarised, light settings) on 4 vCPUs (Intel Xeon), summing to 99 s.", "r²SCAN+U single point, 16 runs (spin-polarised): from 9 s (18 atoms, 4×4×4 k-mesh, light settings) to 1.9 min (36 atoms, 96 k-points) on 16 vCPUs, summing to 8.9 min.", "r²SCAN+U relaxation, 3 runs (spin-polarised): from 22 s (18 atoms, 4×4×4 k-mesh, 5 steps) to 2.0 min (36 atoms, 32 k-points, 5 steps) on 16 vCPUs (Intel Xeon), summing to 3.6 min.", "r²SCAN+U single point with band energies, 2 runs (36 atoms, 96 k-points, spin-polarised): 2.5 min (bands at 22 k-points) and 3.7 min (bands at 88 k-points) on 16 vCPUs (Intel Xeon).", "Together these used 5.1 vCPU-hours."]}}